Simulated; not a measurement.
{"formula": "ZrGa3", "space_group": "I4/mmm", "property": "dilute substitutional solute", "of": {"solute": "Sn"}, "method": {"name": "r²SCAN supercell, relaxed in a fixed cell and corrected for its strain", "program": "dft", "known_error": "In pure non-magnetic metals, plain r²SCAN missed 22 measured heats of solution by 0.13 eV on average and up to 0.5, 32 changes of volume by 0.6 Å³ and up to 3.8, with transition metals' the worst, and 18 bindings with a vacancy by 0.07 eV and up to 0.2, and all three heats at saturation were 0.3 to 0.7 eV too high; no compound was checked."}, "notes": ["One atom of Sn took the place of one of Ga or Zr in a supercell of 72 atoms that repeats every 11.9 Å, and the atoms were relaxed in the fixed cell. Each of four unlike sites was calculated.", "An element's sites are numbered in the order in which the structure lists them."], "structure": {"cell": {"a": 3.951, "c": 17.465}, "sites": [["Zr", "4e", 0, 0, 0.1184], ["Ga", "4c", 0, 0.5, 0], ["Ga", "4d", 0, 0.5, 0.25], ["Ga", "4e", 0, 0, 0.3767]], "relaxed_in": "r²SCAN", "starting_structure": "a calculated one from the Materials Project"}, "values": {"replaces": "Ga", "site": ["Ga", "4d", 0, 0.5, 0.25], "heat_of_solution_from_its_element_eV": 0.33, "chemical_potential_of_the_replaced_atom_for_that_heat_from_its_element_eV": -0.16, "heat_of_solution_at_saturation_eV": 0.33, "change_of_volume_Å3_per_solute_atom": 7.5}, "ground_state": {"method": "r²SCAN", "program": "dft", "energy_above_hull_meV_per_atom": 0, "magnetic_order": "none"}, "notes_on_the_results": {"notes": ["Its heat of solution on Ga2 is 0.33 eV, counted from grey Sn (space group Fd-3m). That is for the growth of the host that favours the solute most, with a chemical potential, counted from the element at 0 K, of −0.16 eV for Ga, in equilibrium with solid ZrGa₂ from our own calculations. The heat would be 0.86 eV on Ga1, 0.94 eV on Ga3 and 1.96 eV on Zr, in the growth that favours each. So those differences needn't be site preferences. The Sn prefers the site of Ga2 to that of Zr by 2.11 eV where the host is grown poorest in Ga, and the site of Ga2 to that of Zr by 1.47 eV where it is poorest in Zr. None of the compounds of Sn that were calculated would form first in that growth, so the heat at saturation is the same. The higher the heat at saturation, the less dissolves. r²SCAN puts grey tin about 0.1 eV too low beside the metal, which raises a heat that is counted from it.", "With the Sn on Ga2, relaxing moves the nearest atoms: 8 Ga by 0.10 Å outwards; 4 Zr by 0.01 Å outwards. The Sn stays on the site, and as nearest neighbours has 8 Ga at 2.89 to 3.07 Å and 4 Zr at 3.04 Å. By the cell's stress and the host's bulk modulus, each atom of Sn would swell the crystal by 7.5 Å³, or 44% of a mean atom's volume. This state has no moments, and no run started with one on the solute.", "On Ga1 the Sn would change the volume by +8.5 Å³, and has 8 Ga at 2.85 to 3.07 Å and 4 Zr at 2.91 Å. On Ga3 it would change the volume by +8.9 Å³, and has 4 Zr at 2.85 Å and 8 Ga at 3.00 Å. On Zr it would change the volume by +13.0 Å³, ends 0.58 Å off the site, and has 12 Ga at 2.85 to 3.24 Å.", "No site between the atoms was calculated. Each cell was relaxed again after the Sn had been pushed 0.3 Å off its place, so that no symmetry could hold it. That gained no more than 0.02 eV. A lower form may still have been missed. Zero-point motion and the entropy of vibrations are left out."]}, "run_times": {"this_property": ["Choice of a supercell: 4 s on 16 vCPUs (AMD EPYC).", "r²SCAN single point, 3 runs (8 atoms, 1,125 k-points): 14 to 18 s each on 4 vCPUs (AMD EPYC), summing to 50 s.", "r²SCAN single point, 8 runs (72 atoms): from 44 s (16 k-points, spin-polarised) to 1.8 min (5×5×5 k-mesh) on 16 vCPUs (AMD EPYC), summing to 10 min.", "r²SCAN relaxation in a fixed cell, 12 runs (72 atoms, 16 k-points): from 25 s (4 steps) to 2.1 min (7 steps) on 16 vCPUs (AMD EPYC), summing to 12 min.", "Together these used 5.8 vCPU-hours.", "Its runs, timed or not, include those on the perfect crystal, but not any shared ones behind its elements' energies and its competing phases."]}}